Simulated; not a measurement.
{"formula": "Na2AmO2(BO3)", "space_group": "Cmcm", "property": "refractive index and optical absorption", "method": {"name": "r²SCAN by independent particles, moved to HSE06's gap, without excitons, local fields, phonons or spin–orbit coupling", "program": "dft", "known_error": "We have no test on magnets, and in our tests on 54 other crystals with direct gaps over 1.2 eV, it missed the refractive index measured below the gap by 3% on average."}, "notes": ["Spin–orbit coupling, which is left out, splits a partly filled f shell, and may change the gap and this spectrum markedly.", "The onsets share the error of HSE06's gap. We have no test on such magnets, and in our tests on four magnetic dioxides of actinides HSE06 missed the measured gap by 0.3 eV on average.", "The remaining notes are on the crystal's structure and ground state.", "Nearly all the compounds of Am from which the hull is built are copies of like elements' compounds, so a missing competing phase is likelier than usual.", "A partly filled 5f shell has several states in r²SCAN, and a calculation can end in one that is up to 0.1 eV per atom above the lowest, with another gap and another ranking of the magnetic orders. In our tests against measurement, r²SCAN bound trivalent americium too weakly, by about 0.8 eV for each Am atom, and tetravalent by 0.4. So it can make americium divalent where it really isn't.", "r²SCAN puts the filled 5f levels of americium too high and the empty ones too low, so the real gap may be much wider than r²SCAN's, as it was by 1.5 to 2 eV in our tests of three dioxides.", "r²SCAN can choose the wrong magnetic order, or give one to a crystal that really has none."], "caution": "Some of these results are doubtful; see the notes after them.", "structure": {"cell": {"a": 9.749, "b": 6.609, "c": 6.957}, "sites": [["Na", "8e", 0.1822, 0, 0], ["Am", "4c", 0, 0.3559, 0.25], ["B", "4c", 0, 0.7985, 0.25], ["O", "4c", 0, 0.005, 0.25], ["O", "8f", 0, 0.3112, 0.5824], ["O", "8g", 0.1924, 0.3423, 0.25]], "relaxed_in": "r²SCAN", "starting_structure": "a guess, made by putting other elements into another crystal's structure, with its cell estimated from like compounds, by learned potentials and a fit to DFT's volumes"}, "values": {"refractive_index_at_long_wavelengths": 1.84, "electronic_permittivity": 3.37, "refractive_index_at_589_nm": 1.9, "refractive_index_at_589_nm_by_polarisation": {"along a": 2.04, "along b": 1.86, "along c": 1.79}, "birefringence_at_long_wavelengths": 0.254, "birefringence_at_589_nm": 0.253, "abbe_number": null, "onset_of_direct_absorption_at_1_per_μm_eV": 2.58, "onset_above_band_gap_eV": 0.04, "onset_of_direct_absorption_at_10_per_μm_eV": 2.69, "direct_absorption_at_589_nm_per_μm": 0, "efficiency_of_an_ideal_solar_cell_0.5_μm_thick_by_direct_absorption_percent": 8.1}, "ground_state": {"method": "r²SCAN", "program": "dft", "energy_above_hull_meV_per_atom": 5, "magnetic_order": "antiferromagnetic"}, "notes_on_the_results": {"notes": ["Every transition is moved up by 1.89 eV, which makes the least direct gap 2.58 eV, as in HSE06. The band gap in HSE06 is 2.54 eV, and without phonons nothing is absorbed between the two.", "The transition across r²SCAN's least direct gap is forbidden or nearly so: its Kane energy 2|p|²/m is under 0.01 eV. No transition at that point up to 3.0 eV higher has a mean Kane energy of 1 eV.", "The polarisations' onsets lie close together: their spread, from where one reaches 1 per μm to where all do, is 0.06 eV.", "Up to 10 eV, the mean ε₂, smoothed by 0.1 eV, has 5 peaks, of which the lowest in energy and the most prominent are 0.99 at 2.7 eV, 1.2 at 4.7 eV, 2.2 at 6.5 eV and 4.9 at 8.5 eV.", "The mean index rises by 0.1880 from 656 to 486 nm, for an Abbe number of 4.8, which doesn't count, since the crystal absorbs at or near those wavelengths.", "Sunlight (AM1.5G) offers 5.7 mA/cm² above the band gap of 2.54 eV, of which a film 500 nm thick on a mirror, with no reflection at its front, absorbs 4.0. With only the radiative loss of a perfect absorber with that gap, a film's efficiency would be 8.1%. That is as uncertain as the absorption near the edge.", "The shift exceeds the gap that it corrects, so the strength of the absorption near the edge is uncertain. Where that absorption is strong, the index is uncertain too, even at long wavelengths. In a magnet one shift for all transitions is crude, and those within an ion's own shell, which colour many such crystals, are missing. Its magnetic order, with its orbitals, has less symmetry than the given structure, and so adds to any difference between polarisations. Domains, or warmth, would average that part out. Local fields, which are strong in a molecule or a molecular ion, would lower the index most along its bonds, and can halve the birefringence. With Am, spin–orbit coupling could lower the edge by anything from almost nothing to about 1.2 eV, and no value from this spectrum is corrected for that. If p, d or f levels of Am form a band edge, spin–orbit coupling mixes them, which can brighten a weak or forbidden transition, though not one that parity forbids. r²SCAN misplaces the f levels of Am, so the transitions from or to them are unreliable.", "The order of its spins splits polarisations that the given structure makes alike, so the spread of the onsets is unsure, and the birefringence may owe something to that order.", "The remaining notes are on the crystal's structure and ground state.", "The ground state's moments on americium are the spins alone, without the orbital moments that spin–orbit coupling brings. The real moments on americium, and their order, may be quite different, or they may vanish.", "In its magnetic order, a distortion shifts atoms by up to 0.05 Å, which is averaged out in the structure that is given.", "The ground state's band edges weren't searched for again with spin–orbit coupling, so its gap with that may be too wide."]}, "run_times": {"this_property": ["HSE06 single point with band energies, 2 runs (36 atoms, 30 k-points, bands at 6 k-points, spin-polarised): 9.7 to 11 min each on 32 vCPUs (Intel Xeon).", "PBEsol+U single point, 2 runs (36 atoms, 9 k-points, spin-polarised): 21 to 38 s each on 4 vCPUs (Intel Xeon).", "PBEsol+U search for the lowest filling of the orbitals (36 atoms, 9 k-points, spin-polarised, light settings): 2.2 min on 4 vCPUs (Intel Xeon).", "r²SCAN single point with independent-particle optics, 2 runs (36 atoms, 96 k-points, spin-polarised): 1.8 min (1 k-point for the optics, 93 empty bands) and 25 min (148 empty bands, k·p interpolation between the k-points) on 16 vCPUs (Intel Xeon).", "Together these used 18 vCPU-hours."]}}